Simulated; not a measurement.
{"formula": "Na4BeH6", "space_group": "Cc", "property": "spin–orbit splittings at the band edges", "method": {"name": "r²SCAN with spin–orbit coupling", "program": "dft", "known_error": "In our tests on 11 semiconductors with no atom heavier than tellurium, r²SCAN's split-off energies were typically 5% under the measured ones (in Carrier and Wei, arXiv:cond-mat/0403409), while its gaps are usually too narrow, and its spin splittings have had only one test against measurement (Sakano et al., arXiv:1205.3005)."}, "notes": ["The bands, and so the gap, were made self-consistent with spin–orbit coupling, with no atom moved.", "Coordinates of k are in the reciprocal axes of the conventional cell.", "The remaining notes are on the crystal's structure and ground state.", "The gap in r²SCAN is typically 20 to 30% too narrow, by our tests."], "structure": {"cell": {"a": 10.79, "b": 5.82, "c": 10.843, "beta": 114.42}, "sites": [["Na", "4a", 0, 0.1137, 0], ["Na", "4a", 0.1173, 0.3081, 0.3483], ["Na", "4a", 0.2916, 0.3554, 0.6938], ["Na", "4a", 0.3486, 0.1248, 0.0101], ["Be", "4a", 0.0642, 0.2214, 0.7579], ["H", "4a", 0.0864, 0.4263, 0.6905], ["H", "4a", 0.1269, 0.0251, 0.7223], ["H", "4a", 0.1298, 0.2639, 0.9038], ["H", "4a", 0.3168, 0.2446, 0.5144], ["H", "4a", 0.419, 0.307, 0.2139], ["H", "4a", 0.4462, 0.2816, 0.8942]], "relaxed_in": "r²SCAN", "starting_structure": "a calculated one from the Alexandria database"}, "values": {"r²SCAN_gap_without_the_coupling_eV": 4.75, "r²SCAN_gap_with_the_coupling_eV": 4.75, "valence_top_at": "Γ", "conduction_bottom_at": "near k = (0.13, 0.21, 0.37)", "valence_spin_splitting_meV": 0, "valence_spin_splitting_coefficient_α_eV_Å": "under 0.05", "conduction_spin_splitting_meV": 1}, "ground_state": {"method": "r²SCAN", "program": "dft", "energy_above_hull_meV_per_atom": 43, "magnetic_order": "none"}, "notes_on_the_results": {"notes": ["Without the coupling, neither edge is a threefold level that lies clear of the other bands, so no split-off energy is given.", "Spins at the valence edge: the band's two branches lie within 1 meV of each other. Near Γ they have no splitting that is linear in k, or one with a coefficient under 0.05 eV Å.", "Spins at the conduction edge: the band's two branches lie within 1 meV of each other. The edge is a valley away from the k-points at which time reversal makes them meet, so it has no linear coefficient."]}, "run_times": {"this_property": ["r²SCAN+SOC single point with band energies (22 atoms, 32 k-points, with a search for the band edges over many further k-points): 34 s on 16 vCPUs (Intel Xeon)."]}}